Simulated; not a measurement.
{"formula": "Mn9(PO4)8", "space_group": "P-1", "property": "band gap", "method": {"name": "HSE06, without phonons or spin–orbit coupling", "program": "dft", "known_error": "In our tests on 44 magnetic insulators of 3d metals, HSE06 missed the measured gap, mostly an edge of absorption, by 0.7 eV on average, and was usually too wide."}, "notes": ["Those differ slightly, which adds to the error of any difference between the runs, and can by itself fail a check.", "The least direct gap is taken within one spin.", "HSE06 can hold up moments and open a false gap in a compound that is really a metal, as many with one d electron or a mixed valence are.", "Coordinates of k are in the reciprocal axes of the conventional cell.", "The remaining notes are on the crystal's structure and ground state.", "r²SCAN+U can choose the wrong magnetic order, or give one to a crystal that really has none."], "caution": "The crystal's structure or ground state is in some doubt; see the notes after the results.", "values": {"band_gap_eV": 0.52, "gap_type": "indirect", "valence_top_at": "zone-boundary point k = (0.5, 0, −0.5)", "conduction_bottom_at": "zone-boundary point k = (0.5, −0.5, 0.5)", "least_direct_gap_eV": 0.55, "least_direct_gap_at": "zone-boundary point k = (0.5, −0.5, 0.5)", "sizes_of_the_largest_moments_within_atomic_spheres_μB": {"Mn": 4.28}}, "structure": {"cell": {"a": 8.824, "b": 8.953, "c": 9.241, "alpha": 112.61, "beta": 99.83, "gamma": 102.33}, "sites": [["Mn", "1a", 0, 0, 0], ["Mn", "1e", 0.5, 0.5, 0], ["Mn", "1f", 0.5, 0, 0.5], ["Mn", "2i", 0.1682, 0.8011, 0.5371], ["Mn", "2i", 0.2185, 0.3755, 0.4391], ["Mn", "2i", 0.2797, 0.8185, 0.0455], ["P", "2i", 0.1008, 0.5537, 0.7042], ["P", "2i", 0.1536, 0.9623, 0.2761], ["P", "2i", 0.3477, 0.1191, 0.8924], ["P", "2i", 0.4494, 0.6165, 0.3475], ["O", "2i", 0.0651, 0.364, 0.5787], ["O", "2i", 0.0588, 0.4074, 0.2927], ["O", "2i", 0.0751, 0.8225, 0.0942], ["O", "2i", 0.1064, 0.1169, 0.2767], ["O", "2i", 0.108, 0.9149, 0.4045], ["O", "2i", 0.1932, 0.5895, 0.8751], ["O", "2i", 0.211, 0.651, 0.6358], ["O", "2i", 0.2306, 0.0143, 0.9505], ["O", "2i", 0.3257, 0.2956, 0.9324], ["O", "2i", 0.3258, 0.0196, 0.708], ["O", "2i", 0.3357, 0.9784, 0.2815], ["O", "2i", 0.3663, 0.3275, 0.5765], ["O", "2i", 0.3732, 0.4436, 0.3416], ["O", "2i", 0.3764, 0.753, 0.442], ["O", "2i", 0.4203, 0.6098, 0.1753], ["O", "2i", 0.4788, 0.8469, 1.0087]], "relaxed_in": "r²SCAN+U (U = 1.7 eV on Mn)", "starting_structure": "a calculated one from the Materials Project"}, "ground_state": {"method": "r²SCAN+U", "program": "dft", "energy_above_hull_meV_per_atom": 62, "band_gap_eV": 0.32, "magnetic_order": "ferrimagnetic", "kind_of_order_is_decided_in_this_method": false}, "notes_on_the_results": {"notes": ["Both edges belong to the majority spin.", "The remaining notes are on the crystal's structure and ground state.", "The magnetic order is undecided, since the lowest states are too close to rank with confidence."]}, "run_times": {"this_property": ["HSE06 single point with band energies (49 atoms, 18 k-points, bands at 7 k-points, spin-polarised): 2.5 min on 32 vCPUs (AMD EPYC).", "PBEsol+U single point, 2 runs (49 atoms, 8 k-points, spin-polarised): 22 to 43 s each on 4 vCPUs.", "PBEsol+U search for the lowest filling of the orbitals (49 atoms, 8 k-points, spin-polarised, light settings): 4.5 min on 16 vCPUs (AMD EPYC).", "HSE06 single point with band energies (49 atoms, 18 k-points, bands at 7 k-points, spin-polarised): 17 min on 32 vCPUs (Intel Xeon).", "Together these used 12 vCPU-hours."]}}